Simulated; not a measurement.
{"formula": "C10H12O3", "space_group": "P-1", "property": "band gap", "method": {"name": "HSE06, without phonons or spin–orbit coupling, but for the values that name the coupling", "program": "dft", "known_error": "In our tests on crystals of molecules or rare-gas atoms, HSE06's gap was 2 to 4.6 eV narrower than our G₀W₀'s and 3.8 narrower than one measured band gap, though 0.3 above one edge of absorption."}, "notes": ["HSE06's band edges were sought on its k-mesh, at points where the ground state's bands lie at or near their edges, and where its own levels pointed to a narrower gap. So a place that symmetry doesn't fix is usually taken from those bands, and is only rough.", "Coordinates of k are in the reciprocal axes of the conventional cell."], "values": {"band_gap_eV": 4.58, "gap_type": "indirect", "valence_top_at": "zone-boundary point k = (0.5, 0, 0.5)", "conduction_bottom_at": "near k = (0.21, 0.02, −0.16)", "least_direct_gap_eV": 4.68, "least_direct_gap_at": "zone-boundary point k = (0.5, 0, 0)", "band_gap_with_spin_orbit_eV": 4.58}, "structure": {"cell": {"a": 5.005, "b": 7.94, "c": 11.61, "alpha": 76.07, "beta": 82.2, "gamma": 78.56}, "sites": [["C", "2i", 0.0162, 0.2338, 0.2176], ["C", "2i", 0.0069, 0.0665, 0.6528], ["C", "2i", 0.0772, 0.5856, 0.813], ["C", "2i", 0.1178, 0.874, 0.6875], ["C", "2i", 0.2931, 0.4594, 0.4109], ["C", "2i", 0.3114, 0.5111, 0.7503], ["C", "2i", 0.3354, 0.8682, 0.9559], ["C", "2i", 0.3502, 0.7952, 0.628], ["C", "2i", 0.4082, 0.2498, 0.0792], ["C", "2i", 0.4532, 0.6149, 0.6575], ["H", "2i", 0.0449, 0.1361, 0.718], ["H", "2i", 0.032, 0.4983, 0.1166], ["H", "2i", 0.0017, 0.8629, 0.0582], ["H", "2i", 0.2149, 0.9113, 0.3502], ["H", "2i", 0.1, 0.1253, 0.5657], ["H", "2i", 0.1133, 0.4156, 0.3919], ["H", "2i", 0.3082, 0.4165, 0.5069], ["H", "2i", 0.3098, 0.3206, -0.0017], ["H", "2i", 0.2555, 0.6029, 0.3886], ["H", "2i", 0.3828, 0.3698, 0.7743], ["H", "2i", 0.4547, 0.8775, 0.5541], ["H", "2i", 0.4685, 0.3473, 0.119], ["O", "2i", 0.1781, 0.7817, 0.0392], ["O", "2i", 0.2382, 0.1467, 0.1605], ["O", "2i", 0.2811, 0.0257, 0.9105]], "relaxed_in": "r²SCAN+rVV10", "starting_structure": "a measured one from the Crystallography Open Database"}, "ground_state": {"method": "r²SCAN+rVV10", "program": "dft", "energy_above_hull_meV_per_atom": 156, "band_gap_eV": 3.72, "magnetic_order": "none"}, "notes_on_the_results": {"notes": ["Spin–orbit coupling doesn't change the gap in r²SCAN on this structure, and so is taken not to change HSE06's.", "The remaining notes are on the crystal's structure and ground state.", "Its volume ends 5% smaller than in the measured structure from which it began. The calculation leaves out thermal and zero-point expansion."]}, "run_times": {"this_property": ["HSE06 single point with band energies (50 atoms, 16 k-points, bands at 7 k-points): 30 s on 16 vCPUs (Intel Xeon).", "r²SCAN single point, 2 runs (50 atoms): 10 s (24 k-points) and 17 s (112 k-points) on 16 vCPUs (Intel Xeon).", "r²SCAN single point with band energies, 3 runs (50 atoms, 24 k-points): from 14 s (bands at 15 k-points) to 19 s (bands at 52 k-points) on 16 vCPUs (Intel Xeon), summing to 48 s.", "r²SCAN+SOC single point with band energies (50 atoms, 24 k-points, with a search for the band edges over many further k-points): 18 s on 16 vCPUs (Intel Xeon).", "Together these used 33 vCPU-minutes.", "Of these, the runs added for a study of the band edges with spin–orbit coupling (methods run: r²SCAN, r²SCAN+SOC) used 25 vCPU-minutes.", "A calculation may also rest on runs that weren't added for it."]}}